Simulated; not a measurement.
{"formula": "Ca4DyO(BO3)3", "space_group": "Cm", "property": "relaxed structure and formation energy", "method": {"name": "r²SCAN", "program": "our DFT code", "known_error": "On compounds of trivalent lanthanides with 4f in the core in our tests, it missed measured volumes by 1.5% and five formation enthalpies by 0.1 eV per atom on average. Its competing phases and elements may have used any of our builds. Put on one zero, their energies agreed within 0.13 meV per atom in nine of ten, but about one magnetic run in fifty ended in another state."}, "notes": ["A learned potential took the relaxation's first steps, and DFT finished it. No distortion of lower symmetry was looked for, except any that an order of spins or orbitals brings, so the crystal may be unstable against one.", "The hull is built from a list of measured and predicted phases of these elements, in the same method. Most of those were relaxed by a learned potential and then loosely by DFT, which in a few left the potential's cell as it was.", "A label such as Ca1 counts that element's sites, in the structure's order.", "Our list of phases has no other structure of this formula, so none was compared.", "Dy is calculated as trivalent, with its 4f electrons held in the core, so their moment and levels are left out. Its PAW file is pslibrary's, regenerated with an added f projector that was set by agreement with VASP.", "Holding 4f in the core leaves false steps in formation energy from one lanthanide to the next. In our tests against measurement, and relative to La₂O₃, the sesquioxides in plain r²SCAN are bound too weakly by 0.4 eV for each Pr, 0.25 for Nd and 0.1 for Sm, and too strongly by up to 0.1 for Tb to Er and 0.2 for Tm. Gd's and Lu's, with 4f in the valence, are 0.15 and 0.2 too weak on that scale. The steps are smaller in alloys. The energy above the hull mostly cancels these steps. A frozen 4f shell overstates the lanthanides' contraction. In our r²SCAN tests against measured cells, insulators' volumes were typically 2% too large with Pr or Nd and 1 to 2% too small with Dy to Tm, against 0.5% too large with Y, La or Lu.", "The gap in r²SCAN is usually too narrow, but the 4f levels that are left out, above all Pr's and Tb's, can really lie inside a wide gap, and make the real one narrower still."], "values": {"formation_energy_eV_per_atom": -3.241, "energy_above_hull_meV_per_atom": 3, "band_gap_eV": 5.12, "gap_is_direct": true, "least_direct_gap_eV": 5.12, "density_g_per_cm3": 3.85, "volume_Å3_per_atom": 12.35, "magnetic_order_without_4f_moments": "none", "dimensions_of_bonding": 3, "is_polar": true, "nearest_neighbours_Å": {"B–O": 1.37, "Dy–O": 2.22, "Ca–O": 2.31}, "neighbours": {"Ca1": "6 O at 2.31 to 2.36 Å [CaO₆ octahedron, angles 80 to 102°]", "Ca2": "7 O at 2.33 to 2.80 Å [1 more O at 2.96 Å]", "Dy": "6 O at 2.22 to 2.38 Å [DyO₆ octahedron, angles 77 to 105°]", "B1 and B2": "3 O at 1.37 to 1.39 Å", "O1": "2 Dy at 2.22 and 2.23 Å and 2 Ca at 2.33 Å", "O2": "1 B at 1.38 Å and 2 Dy at 2.31 and 2.38 Å", "O3 and O4": "1 B at 1.37 to 1.38 Å and 3 Ca at 2.31 to 2.44 Å", "O5": "1 B at 1.37 Å and 4 Ca at 2.34 to 2.80 Å", "O6": "1 B at 1.39 Å, 2 Ca at 2.34 and 2.35 Å and 1 Dy at 2.34 Å"}, "shortest_distances_of_other_pairs_Å": {"Ca–B": 2.75, "Ca–Ca": 3.52, "Dy–Dy": 3.52, "Ca–Dy": 3.78}, "lowest_mixture_of_other_formulas": [{"formula": "Ca3(BO3)2", "space_group": "R-3c", "share_of_atoms": 0.611, "formation_energy_eV_per_atom": -3.146, "structure_is_from": "the Materials Project"}, {"formula": "CaDyO(BO3)", "space_group": "Pnma", "share_of_atoms": 0.389, "formation_energy_eV_per_atom": -3.398, "structure_is_by_analogy": true}], "energy_above_that_mixture_meV_per_atom": 3}, "structure": {"cell": {"a": 8.057, "b": 15.962, "c": 3.525, "beta": 101.24}, "sites": [["Ca", "4b", 0, 0.112, 0], ["Ca", "4b", 0.1206, 0.317, 0.3254], ["Dy", "2a", 0.3612, 0, 0.6748], ["B", "2a", 0.7315, 0, 0.372], ["B", "4b", 0.3085, 0.1937, 0.754], ["O", "2a", 0.1896, 0, 0.0958], ["O", "2a", 0.557, 0, 0.2755], ["O", "4b", 0.1498, 0.1727, 0.5572], ["O", "4b", 0.318, 0.4253, 0.4201], ["O", "4b", 0.3304, 0.2681, 0.9526], ["O", "4b", 0.4445, 0.1407, 0.7485]], "relaxed_in": "r²SCAN", "before_relaxation": {"source": "a calculated one from the Open Quantum Materials Database", "space_group": "Cm", "cell": {"a": 8.043, "b": 15.933, "c": 3.507, "beta": 101.02}, "sites": [["Ca", "4b", 0, 0.1119, 0], ["Ca", "4b", 0.1211, 0.318, 0.3295], ["Dy", "2a", 0.3609, 0, 0.675], ["B", "2a", 0.7323, 0, 0.3733], ["B", "4b", 0.3071, 0.1942, 0.7544], ["O", "2a", 0.1886, 0, 0.0969], ["O", "2a", 0.5569, 0, 0.2765], ["O", "4b", 0.1484, 0.1728, 0.5544], ["O", "4b", 0.3192, 0.4248, 0.4218], ["O", "4b", 0.3275, 0.2694, 0.9518], ["O", "4b", 0.4443, 0.1409, 0.7529]]}}, "notes_on_the_results": {"notes": ["Through its 6 O, Ca1 shares edges with 5 Ca, and corners with 2 Ca (Ca–O–Ca 100 to 125°), 2 Dy and 5 B. Through its 7 O, Ca2 shares edges with 5 Ca and 2 B, and corners with 5 Ca, 2 Dy and 3 B. Through its 6 O, Dy shares edges with 2 Dy, and corners with 8 Ca and 4 B. Through its 3 O, B1 shares corners with 6 Ca and 2 Dy. Through its 3 O, B2 shares edges with 2 Ca, and corners with 5 Ca and 1 Dy.", "The formation energy is relative to fcc Ca, hcp Dy (taken without spin, though weak 5d moments would lower that metal by about 20 meV per atom in r²SCAN with 4f frozen), α-rhombohedral B and O₂ molecules.", "The relaxed crystal is itself among the listed phases, one built by analogy with a form of Ca₄YB₃O₁₀.", "No moments survive from a start with parallel spins.", "The band gap is direct, at Γ."]}, "run_times": {"relaxation_and_ground_state": ["The learned potential PET-OMat, first guess at the structure, which DFT may not use (18 atoms): 9 s on 4 vCPUs (Intel Xeon).", "Our DFT code, r²SCAN single point (18 atoms, 48 k-points, spin-polarised): 40 s on 4 vCPUs (Intel Xeon).", "Our DFT code, r²SCAN single point (18 atoms, 192 k-points): 15 s on 16 vCPUs (AMD EPYC).", "Our DFT code, r²SCAN relaxation (18 atoms, 48 k-points, 7 steps): 8 s on 16 vCPUs (AMD EPYC).", "Our DFT code, r²SCAN single point with band energies (18 atoms, 48 k-points, bands at 94 k-points): 15 s on 16 vCPUs (AMD EPYC).", "Our DFT code, r²SCAN single point with band energies (18 atoms, 48 k-points, bands at 5 k-points): 25 s on 4 vCPUs (Intel Xeon).", "Together these used 15 vCPU-minutes."]}}